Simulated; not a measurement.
{"formula": "La5V2O12", "space_group": "C2", "property": "phonon spectrum", "method": {"name": "harmonic phonons by finite displacements in r²SCAN+U", "program": "The DFT code for the forces and phonopy 4.13 for the interpolation, with our own scripts for the force constants and sums", "known_error": "In our tests of r²SCAN on magnetic insulators, mostly with a U, the highest optical frequency at Γ, without any longitudinal shift, was typically 1% from the measured one and at worst 35% (17 crystals), and the entropy, which lacks the spins' part, up to 22% too low (4)."}, "notes": ["The force constants are from frozen waves at 6 distinct wavevectors, on a superlattice that is at least 12 Å across.", "The LO–TO splitting is from Born charges and ε∞ found by perturbation theory with PBEsol+U, on the crystal as relaxed in PBEsol+U, with a U of 2.4 eV on V, so the longitudinal modes and the highest frequency are less sure than the rest.", "The optical frequencies at Γ are without the shift of the longitudinal modes.", "The sums over the modes are given whether or not the crystal survives to each temperature, and leave out anharmonicity, thermal expansion and the spins' part.", "An instability between the calculated wavevectors could be missed, as could a weak one to a uniform strain.", "The Debye temperature is that of a Debye spectrum with the same mean frequency, and can lie far from the usual one, which rests on the sound waves.", "The dispersion's lines are in the reciprocal axes of the conventional cell, and run from Γ up to the wave that doubles the primitive cell. A point with * is interpolated, which is least sure for the lowest branches, and can make a real mode imaginary. At ζ = 0 the longitudinal modes have their shift for that direction.", "Wavevectors q are in the reciprocal axes of the conventional cell.", "The remaining notes are on the crystal's structure and ground state.", "r²SCAN+U can choose the wrong magnetic order, or give one to a crystal that really has none.", "A U can give moments to a compound with one d electron that really has none, as it does the metal SrVO₃, and VO₂, whose ions really pair.", "With a U, an order of the d orbitals can distort a crystal far more than it really does."], "caution": "Some of these results are doubtful; see the notes after them.", "values": {"has_imaginary_modes": false, "highest_frequency_cm-1": 781, "optical_frequencies_at_gamma_cm-1": [34, 101, 106, 108, 114, 121, 132, 134, 139, 143, 148, 171, 173, 184, 194, 201, 208, 212, 242, 257, 258, 269, 275, 277, 280, 288, 290, 305, 308, 310, 314, 317, 334, 335, 348, 367, 375, 387, 400, 400, 420, 440, 449, 463, 497, 516, 520, 548, 556, 583, 590, 702, 711, 767], "highest_longitudinal_frequency_at_gamma_cm-1": 780, "frequencies_at_zone_boundary_cm-1": {"q = (1, 0, 0)": [31, 72, 77, 90, 91, 100, 102, 122, 125, 127, 134, 136, 139, 151, 151, 186, 188, 195, 198, 206, 221, 254, 259, 262, 269, 270, 273, 274, 289, 292, 308, 312, 321, 321, 328, 335, 343, 351, 370, 379, 382, 394, 424, 430, 435, 457, 476, 493, 509, 531, 547, 564, 600, 708, 710, 722, 767], "q = (0, 0, 1/2)": [56, 62, 64, 71, 101, 102, 114, 117, 126, 130, 132, 134, 139, 139, 150, 174, 181, 201, 209, 215, 238, 252, 257, 258, 268, 268, 280, 281, 286, 290, 294, 311, 312, 319, 333, 338, 344, 364, 371, 376, 398, 408, 416, 428, 449, 467, 473, 498, 514, 522, 555, 565, 582, 585, 701, 757, 780], "q = (1/2, 1/2, 1/2)": [70, 78, 91, 94, 98, 105, 113, 115, 117, 134, 136, 143, 146, 150, 166, 174, 181, 185, 189, 203, 215, 221, 257, 263, 266, 276, 285, 290, 296, 306, 313, 325, 327, 338, 342, 346, 348, 361, 373, 379, 388, 411, 416, 422, 437, 455, 460, 498, 520, 532, 561, 575, 587, 621, 692, 735, 761], "q = (1, 0, 1/2)": [73, 80, 85, 85, 89, 107, 107, 111, 116, 121, 124, 135, 155, 160, 173, 176, 177, 195, 195, 206, 211, 250, 255, 260, 262, 272, 275, 280, 293, 296, 299, 319, 322, 323, 331, 341, 342, 345, 365, 378, 395, 396, 424, 424, 431, 458, 473, 480, 518, 532, 552, 562, 584, 687, 704, 756, 760], "q = (1/2, 1/2, 0)": [74, 76, 80, 84, 86, 105, 111, 115, 121, 122, 131, 140, 148, 153, 168, 179, 180, 190, 197, 200, 208, 220, 259, 264, 266, 268, 287, 294, 301, 308, 316, 322, 329, 336, 337, 341, 350, 366, 373, 380, 388, 404, 418, 421, 433, 449, 476, 501, 525, 535, 549, 577, 611, 630, 690, 692, 780]}, "dispersion_cm-1": {"(ζ, 0, 0)": {"ζ = 0": [0, 0, 0, 34, 101, 105, 108, 114, 121, 132, 134, 140, 143, 148, 171, 176, 190, 194, 201, 212, 222, 242, 257, 258, 269, 275, 280, 280, 290, 299, 308, 308, 312, 317, 334, 335, 348, 352, 367, 375, 399, 400, 405, 434, 449, 462, 463, 512, 517, 520, 548, 580, 590, 702, 703, 718, 767], "ζ = 1/2*": [30, 43, 45, 86, 95, 105, 111, 117, 119, 125, 133, 138, 138, 139, 172, 178, 184, 198, 205, 207, 220, 250, 257, 261, 266, 272, 275, 282, 289, 294, 304, 310, 321, 325, 329, 330, 346, 360, 362, 375, 396, 398, 403, 427, 453, 455, 478, 495, 514, 525, 548, 572, 598, 704, 713, 715, 767], "ζ = 1": [31, 72, 77, 90, 91, 100, 102, 122, 125, 127, 134, 136, 139, 151, 151, 186, 188, 195, 198, 206, 221, 254, 259, 262, 269, 270, 273, 274, 289, 292, 308, 312, 321, 321, 328, 335, 343, 351, 370, 379, 382, 394, 424, 430, 435, 457, 476, 493, 509, 531, 547, 564, 600, 708, 710, 722, 767]}, "(0, ζ, 0)": {"ζ = 0": [0, 0, 0, 34, 101, 106, 110, 114, 121, 132, 134, 139, 144, 150, 171, 173, 184, 194, 201, 208, 212, 242, 257, 258, 269, 276, 277, 288, 290, 305, 307, 310, 314, 316, 333, 334, 348, 367, 375, 387, 400, 400, 420, 434, 440, 449, 497, 505, 516, 532, 556, 559, 583, 609, 703, 711, 780], "ζ = 1/2*": [69, 76, 80, 85, 93, 102, 111, 112, 113, 124, 138, 138, 150, 155, 169, 179, 182, 185, 189, 204, 211, 222, 258, 262, 267, 274, 290, 291, 302, 304, 308, 326, 332, 334, 339, 340, 349, 370, 370, 382, 386, 410, 415, 424, 429, 455, 477, 502, 524, 535, 555, 559, 608, 636, 690, 691, 780], "ζ = 1": [31, 72, 77, 90, 91, 100, 102, 122, 125, 127, 134, 136, 139, 151, 151, 186, 188, 195, 198, 206, 221, 254, 259, 262, 269, 270, 273, 274, 289, 292, 308, 312, 321, 321, 328, 335, 343, 351, 370, 379, 382, 394, 424, 430, 435, 457, 476, 493, 509, 531, 547, 564, 600, 708, 710, 722, 767]}, "(0, 0, ζ)": {"ζ = 0": [0, 0, 0, 50, 102, 105, 108, 114, 121, 132, 136, 141, 143, 148, 171, 173, 194, 198, 201, 212, 231, 242, 257, 260, 271, 275, 278, 280, 288, 290, 306, 308, 314, 317, 334, 335, 347, 365, 367, 375, 400, 400, 414, 439, 449, 463, 472, 497, 516, 520, 548, 559, 583, 590, 702, 763, 767], "ζ = 1/4*": [30, 35, 65, 70, 90, 93, 114, 118, 123, 129, 130, 140, 144, 147, 169, 175, 177, 201, 208, 211, 235, 247, 257, 259, 269, 271, 278, 283, 287, 291, 300, 310, 313, 318, 333, 336, 346, 363, 370, 376, 398, 404, 416, 433, 449, 465, 473, 497, 516, 520, 551, 562, 581, 589, 702, 758, 775], "ζ = 1/2": [56, 62, 64, 71, 101, 102, 114, 117, 126, 130, 132, 134, 139, 139, 150, 174, 181, 201, 209, 215, 238, 252, 257, 258, 268, 268, 280, 281, 286, 290, 294, 311, 312, 319, 333, 338, 344, 364, 371, 376, 398, 408, 416, 428, 449, 467, 473, 498, 514, 522, 555, 565, 582, 585, 701, 757, 780]}}, "density_of_states": {"bin_width_cm-1": 40, "percent_of_modes": [0, 4, 10, 10, 8, 5, 9, 9, 10, 7, 6, 4, 3, 4, 3, 1, 1, 3, 1, 2]}, "mean_frequency_cm-1": 313, "mean_frequency_by_element_cm-1": {"La": 140, "V": 328, "O": 382}, "debye_temperature_of_the_mean_frequency_K": 600, "widest_gap_cm-1": 0, "zero_point_energy_meV_per_atom": 58.2, "vibrational_free_energy_meV_per_atom": {"50 K": 58, "100 K": 56, "200 K": 45, "298 K": 27, "600 K": -69, "1000 K": -251}, "vibrational_entropy_J_per_K_mol_atoms": {"50 K": 1.6, "100 K": 5.7, "200 K": 14.6, "298 K": 22.0, "600 K": 37.5, "1000 K": 49.7}, "isochoric_heat_capacity_J_per_K_mol_atoms": {"50 K": 3.5, "100 K": 9.1, "200 K": 16.6, "298 K": 20.2, "600 K": 23.5, "1000 K": 24.4}, "isochoric_specific_heat_at_298_K_J_per_g_K": 0.388, "mean_on_site_force_constant_N_per_m": {"La": 200, "V": 434, "O": 161}, "rms_displacement_along_one_axis_at_298_K_Å": {"La": 0.071, "V": 0.074, "O": 0.089}, "rms_displacement_along_one_axis_at_0_K_Å": {"La": 0.032, "V": 0.039, "O": 0.059}, "rms_displacement_by_axis_at_298_K_Å": {"La": {"a": 0.068, "b": 0.071, "c": 0.074}, "V": {"a": 0.064, "b": 0.072, "c": 0.088}, "O": {"a": 0.084, "b": 0.091, "c": 0.094}}}, "structure": {"cell": {"a": 12.691, "b": 6.089, "c": 7.765, "beta": 107.44}, "sites": [["La", "2a", 0, 0, 0], ["La", "4c", 0.1879, 0.4975, 0.8554], ["La", "4c", 0.1917, 0.4996, 0.3353], ["V", "2b", 0, 0.2006, 0.5], ["V", "2b", 0, 0.7275, 0.5], ["O", "4c", 0.0015, 0.0182, 0.672], ["O", "4c", 0.0013, 0.5022, 0.3333], ["O", "4c", 0.1501, 0.2599, 0.5727], ["O", "4c", 0.1507, 0.7477, 0.5731], ["O", "4c", 0.1552, 0.7503, 0.0808], ["O", "4c", 0.1556, 0.2483, 0.0815]], "relaxed_in": "r²SCAN+U (U = 1 eV on V)", "starting_structure": "a calculated one from the Alexandria database"}, "ground_state": {"method": "r²SCAN+U", "program": "dft", "energy_above_hull_meV_per_atom": 26, "magnetic_order": "ferromagnetic", "kind_of_order_is_decided_in_this_method": false}, "notes_on_the_results": {"notes": ["The zone's boundary is listed only where a wave doubles the cell. The softest mode there has 53% of its kinetic energy on La, 24% on V and 23% on O, and moves the atoms mostly along c. O moves furthest.", "The spectrum has no gap wider than 6 cm⁻¹.", "The forces are those of its calculated ferromagnetic order at 0 K.", "Its d or f orbitals are ordered, and how its modes split depends on which of their states the search found.", "The remaining notes are on the crystal's structure and ground state.", "The crystal's relaxation began in space group C2/m with 19 atoms in the primitive cell, and didn't keep that symmetry.", "The magnetic order is undecided, since the lowest states are too close to rank with confidence.", "The gap depends on the order: in r²SCAN+U and on the same k-points, another state, with opposed spins and no net moment, has a gap that is 0.05 eV wider."]}, "run_times": {"this_property": ["r²SCAN+U single point, 265 runs (spin-polarised): from 34 s (19 atoms, 120 k-points) to 3.9 min (38 atoms, 60 k-points) on 16 vCPUs, summing to 6.8 h.", "PBEsol+U single point, 3 runs (19 atoms, spin-polarised): from 16 s (36 k-points) to 36 s (3×3×3 k-mesh, light settings) on 4 vCPUs, summing to 87 s.", "PBEsol+U single point, 2 runs (19 atoms, spin-polarised): 8 s (36 k-points) and 17 s (144 k-points) on 16 vCPUs (AMD EPYC).", "PBEsol+U search for the lowest filling of the orbitals, 2 runs (19 atoms, 15 k-points, spin-polarised, light settings): 9 to 53 s each on 4 vCPUs.", "PBEsol+U relaxation (19 atoms, 36 k-points, spin-polarised, 7 steps): 22 s on 16 vCPUs (Intel Xeon).", "PBEsol+U single point with band energies (19 atoms, 144 k-points, bands at 110 k-points, spin-polarised): 35 s on 16 vCPUs (AMD EPYC).", "PBEsol+U single point with band energies, 2 runs (19 atoms, 144 k-points, spin-polarised): 66 s (bands at 39 k-points) and 1.9 min (bands at 41 k-points) on 4 vCPUs.", "PBEsol+U DFPT permittivity and Born charges with their ground state (19 atoms, 72 k-points, 288-point k-mesh for the field's response in a reduced basis, spin-polarised): 4.4 min on 16 vCPUs (AMD EPYC).", "phonopy, phonon spectrum and thermal properties from given force constants (19 atoms): 7 s on 4 vCPUs (AMD EPYC).", "phonopy, phonon density of states from given force constants (19 atoms): 4 s on 4 vCPUs (AMD EPYC).", "phonopy, phonon dispersion from given force constants (19 atoms): 2 s on 4 vCPUs (AMD EPYC).", "Together these used 111 vCPU-hours."]}}